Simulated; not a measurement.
{"material": "amorphous SiO₂/largely crystalline HfO₂ with an oxide layer of 75% Pr and 25% Sr", "family": "dipole layers between amorphous silica and largely crystalline hafnia", "design": {"dopant": "Sr", "codopant": "Pr", "share": 75}, "added_cations_1e14_per_cm2": {"Pr": 5.44, "Sr": 1.81}, "method": "Learned potentials made this structure. NEP89 quenched the two films, and PET-MAD relaxed them, and then, with every mass set to 25 u, melted the middle of the stack at 5000 K, held it at 3200 K for 4.5 ps, cooled it to 1400 K in 9 ps and then to 100 K, and relaxed it. r²SCAN in our DFT code at 500 eV (PAW, Γ point, dipole correction) then relaxed it for up to 12 steps, towards 0.12 eV/Å. Atoms tagged 0 stayed where the potentials put them, and those tagged 2 moved as one body. The undoped stacks' and crystalline oxides' values were calculated beforehand in our DFT code, with the same PAW files. A threshold shift is the vacuum step of a blank, which is the same stack with a layer of HfO₂, less this stack's. The learned potential is poor for open 4f shells, so it melted La in place of Pr, and only the DFT relaxation tells the two apart. There Pr is trivalent, with its 4f electrons held in the core, so their levels are left out of the gap.", "check_against_measurements": "This method missed its check: for six elements, differences between mean shifts were 0.32 V off, where 0.25 was allowed and predicting no change gives 0.44. That supports a large change's direction, and not its size. The other quantities are unchecked. No measured shift was compared for Pr. Measured with Sr alone, in other stacks: the most negative of five caps of unknown dose (Kirsch et al., Applied Physics Letters, 2008), whose shifts were 0.25 to 0.6 V in size (Sivasubramani et al., VLSI Symposium 2007).", "limits": "There is no silicon channel, gate metal or fixed charge, and the layer was put at the interface by hand. The potentials have no explicit long-range electrostatics. PET-MAD's energies favour large dipoles more than r²SCAN's do, so it probably exaggerates differences between layers. The slab's free faces can set its gap. The melt's height is fixed by an assumed volume for each oxide, which the added thickness mostly repeats.", "note": "This is one small glass. Its step scatters from glass to glass by 0.6 to 1.2 V, depending on the layer, so only the mean of many is a prediction. A state's shares are as our DFT code divides it among the atoms, and another division would give other shares.", "caution": "Some of these results are doubtful; see the notes after them.", "zero_of_the_shifts": "The blank only adds HfO₂ to HfO₂, which should shift nothing, yet its vacuum step lies 0.26 ± 0.05 V from that of the stack with no layer, for an unknown cause. So the zero of these shifts is unsure by about that much, and those from the blank were mostly more negative than the measured ones.", "threshold_shift_of_all_cells_V": {"mean": -0.801, "standard_error": 0.067, "cells": 128, "mean_from_the_stack_with_no_layer": -0.536}, "r2SCAN": {"vacuum_step_hafnia_less_silica_eV": -0.96, "slab_gap_eV": 4.222, "highest_filled_state_shares": {"O": 0.95, "Si": 0.0, "Hf": 0.02, "Pr": 0.02, "Sr": 0.01}, "lowest_empty_state_shares": {"O": 0.41, "Si": 0.0, "Hf": 0.59, "Pr": 0.0, "Sr": 0.0}, "threshold_shift_V": -0.015, "largest_force_left_eV_per_angstrom": 0.096, "dopants": {"Pr": {"effective_coordination_number": 5.45, "oxygen_bond_angstrom": 2.415, "share_of_its_oxygens_on_Si": 0.37, "share_of_its_oxygens_on_Hf": 0.78}, "Sr": {"effective_coordination_number": 4.77, "oxygen_bond_angstrom": 2.464, "share_of_its_oxygens_on_Si": 0.5, "share_of_its_oxygens_on_Hf": 0.58}}, "Si_O_Si_bridges": 42, "oxygens_on_one_Si": 12, "O_O_bonds": 0}, "structure_from_the_learned_potentials": {"cell_angstrom": [10.5, 10.5, 30.0], "elements": "O O O O O O Si O Si Si Si O O O O O Si Si Si O O O O O O Si Si Si O O O Si O O O O Si O O O O Si O O O O Si Si O O Si Si O O Si O O O O O Si Si Si Si O O O Si O O O Si O O Hf O O Hf O Hf O O O Hf O Hf O O O O Hf O Hf Hf Hf Hf O O O O O O Hf O O O Hf O Hf O O O O Hf O O Hf Hf O O O Hf O O Hf O Hf O O O Hf Hf O O O Hf Hf O O O O Hf O O Pr Pr O O Sr O Pr O O O O O O Pr Sr Pr O O Pr", "tags": "1011100110110100010100100110001000010111100100001000111100111110010101012111221222212211122121112112112221111211222212122112211221112212211122211111111111111111111", "positions_angstrom": [[7.658, 4.321, 11.799], [5.072, 6.774, 6.722], [7.785, 6.097, 9.979], [9.275, 6.057, 12.371], [2.524, 10.128, 12.232], [7.881, 7.636, 6.385], [1.552, 8.604, 6.728], [7.547, 0.04, 10.059], [4.391, 5.21, 9.964], [4.148, 9.952, 6.56], [3.948, 9.026, 19.213], [3.12, 5.174, 10.938], [2.979, 3.093, 6.63], [4.031, 8.874, 14.805], [3.766, 5.393, 8.452], [9.77, 1.144, 8.817], [4.413, 2.364, 6.861], [6.845, 9.842, 11.351], [8.202, 1.289, 9.221], [5.426, 3.988, 10.301], [1.189, 4.68, 8.211], [5.832, 3.13, 6.553], [4.338, 0.801, 13.48], [2.469, 7.542, 7.592], [9.342, 5.638, 5.664], [1.983, 6.236, 11.426], [3.955, 0.303, 11.974], [9.357, 4.074, 6.111], [6.7, 7.83, 8.577], [0.802, 9.751, 7.591], [1.046, 6.579, 10.136], [0.252, 5.694, 9.072], [4.373, 0.968, 6.013], [9.897, 6.681, 8.072], [2.63, 5.498, 6.129], [7.046, 8.229, 11.219], [3.447, 0.871, 9.014], [7.739, 2.618, 9.98], [0.868, 9.793, 10.18], [6.358, 2.139, 12.17], [2.545, 7.779, 11.589], [7.42, 2.819, 6.833], [1.883, 1.278, 8.831], [8.984, 1.929, 12.763], [0.444, 3.66, 6.023], [4.423, 2.023, 8.45], [1.805, 4.212, 6.755], [0.62, 0.262, 8.831], [2.417, 9.695, 19.039], [3.784, 10.035, 8.153], [9.432, 7.019, 6.532], [6.34, 7.835, 6.999], [9.878, 10.082, 18.748], [9.853, 4.747, 10.096], [6.666, 7.204, 10.023], [1.394, 5.61, 12.786], [8.34, 2.939, 5.425], [7.462, 1.465, 7.766], [5.206, 6.59, 10.374], [3.763, 1.105, 10.597], [7.522, 1.436, 13.18], [8.694, 5.367, 11.074], [3.93, 10.485, 14.873], [3.541, 6.37, 7.178], [8.438, 3.956, 7.509], [7.422, 10.333, 12.763], [2.795, 9.296, 5.855], [6.699, 3.255, 11.041], [5.598, 9.187, 6.435], [4.804, 10.392, 19.187], [0.24, 7.899, 5.988], [1.438, 9.1, 11.584], [7.811, 3.181, 22.557], [1.298, 4.041, 16.736], [6.07, 9.359, 17.167], [2.368, 0.297, 15.252], [7.81, 10.182, 22.558], [3.972, 1.427, 23.054], [1.215, 7.718, 20.023], [1.307, 6.676, 24.149], [7.854, 1.429, 24.514], [10.339, 6.678, 22.755], [10.338, 3.178, 22.757], [8.252, 3.301, 19.838], [2.602, 4.927, 24.525], [1.307, 3.176, 24.15], [4.022, 8.061, 20.542], [3.915, 3.916, 15.991], [6.771, 1.986, 20.18], [7.854, 4.928, 24.512], [6.562, 3.175, 24.144], [7.167, 0.496, 17.642], [9.224, 4.927, 23.042], [2.835, 4.943, 14.501], [2.998, 4.002, 17.801], [3.118, 1.236, 19.308], [0.161, 1.426, 24.57], [0.282, 8.696, 12.578], [10.155, 2.101, 15.87], [5.415, 1.426, 24.575], [7.396, 8.856, 15.885], [9.477, 5.004, 15.3], [1.308, 10.175, 24.15], [0.16, 4.928, 24.571], [2.561, 6.68, 22.568], [1.391, 1.066, 20.434], [10.07, 6.478, 20.153], [6.662, 4.547, 19.946], [5.212, 3.251, 20.435], [10.337, 10.176, 22.759], [8.015, 3.424, 17.75], [0.104, 8.795, 15.854], [5.085, 10.176, 22.762], [6.561, 6.675, 24.143], [2.602, 1.43, 24.526], [5.414, 8.425, 24.575], [0.546, 9.701, 20.183], [9.224, 1.427, 23.042], [2.477, 3.244, 19.67], [2.559, 3.181, 22.567], [7.812, 6.68, 22.557], [2.701, 6.295, 20.348], [4.131, 1.607, 21.012], [2.602, 8.429, 24.524], [3.974, 8.426, 23.052], [9.373, 8.39, 20.871], [9.782, 4.281, 17.143], [5.414, 4.926, 24.575], [7.854, 8.428, 24.512], [9.103, 4.871, 20.954], [0.746, 3.012, 20.673], [1.579, 2.112, 15.744], [0.16, 8.425, 24.572], [5.085, 3.176, 22.762], [4.278, 8.292, 17.808], [6.561, 10.175, 24.144], [9.225, 8.426, 23.042], [4.674, 2.881, 18.537], [1.088, 5.177, 20.705], [4.195, 5.046, 20.97], [5.086, 6.675, 22.76], [3.972, 4.926, 23.054], [2.559, 10.182, 22.568], [6.8, 8.517, 18.878], [7.61, 10.335, 19.98], [6.112, 2.458, 16.573], [4.33, 5.514, 13.548], [10.233, 3.287, 19.017], [6.318, 6.751, 20.48], [9.364, 1.726, 20.92], [2.222, 8.369, 16.479], [2.991, 5.88, 18.456], [7.267, 1.66, 14.744], [1.912, 6.542, 15.254], [5.203, 9.821, 11.514], [1.768, 3.206, 14.083], [4.906, 0.42, 16.104], [10.204, 7.214, 14.21], [4.846, 7.619, 12.934], [10.013, 3.762, 13.448], [2.509, 1.83, 17.492], [9.721, 5.945, 18.314], [9.086, 10.424, 16.321]]}, "structure_after_r2SCAN": {"cell_angstrom": [10.5, 10.5, 30.0], "elements": "O O O O O O Si O Si Si Si O O O O O Si Si Si O O O O O O Si Si Si O O O Si O O O O Si O O O O Si O O O O Si Si O O Si Si O O Si O O O O O Si Si Si Si O O O Si O O O Si O O Hf O O Hf O Hf O O O Hf O Hf O O O O Hf O Hf Hf Hf Hf O O O O O O Hf O O O Hf O Hf O O O O Hf O O Hf Hf O O O Hf O O Hf O Hf O O O Hf Hf O O O Hf Hf O O O O Hf O O Pr Pr O O Sr O Pr O O O O O O Pr Sr Pr O O Pr", "tags": "1011100110110100010100100110001000010111100100001000111100111110010101012111221222212211122121112112112221111211222212122112211221112212211122211111111111111111111", "positions_angstrom": [[7.646, 4.39, 11.752], [5.072, 6.774, 6.722], [7.866, 6.234, 10.018], [9.321, 6.073, 12.398], [2.562, 10.157, 12.259], [7.881, 7.636, 6.385], [1.552, 8.604, 6.728], [7.54, 0.051, 10.048], [4.406, 5.238, 9.962], [4.148, 9.952, 6.56], [4.024, 9.576, 19.101], [3.112, 5.198, 10.898], [2.979, 3.093, 6.63], [4.163, 9.158, 14.882], [3.766, 5.393, 8.452], [9.77, 1.144, 8.817], [4.413, 2.364, 6.861], [6.854, 9.922, 11.378], [8.202, 1.289, 9.221], [5.437, 4.006, 10.252], [1.189, 4.68, 8.211], [5.832, 3.13, 6.553], [4.298, 1.019, 13.449], [2.469, 7.542, 7.592], [9.342, 5.638, 5.664], [2.011, 6.298, 11.37], [3.95, 0.411, 11.986], [9.357, 4.074, 6.111], [6.7, 7.83, 8.577], [0.802, 9.751, 7.591], [1.061, 6.616, 10.089], [0.252, 5.694, 9.072], [4.373, 0.968, 6.013], [9.897, 6.681, 8.072], [2.63, 5.498, 6.129], [6.994, 8.302, 11.25], [3.447, 0.871, 9.014], [7.753, 2.648, 9.936], [0.923, 9.814, 10.154], [6.394, 2.188, 12.115], [2.568, 7.837, 11.54], [7.42, 2.819, 6.833], [1.883, 1.278, 8.831], [9.06, 2.036, 12.601], [0.444, 3.66, 6.023], [4.423, 2.023, 8.45], [1.805, 4.212, 6.755], [0.62, 0.262, 8.831], [2.508, 10.245, 18.893], [3.784, 10.035, 8.153], [9.432, 7.019, 6.532], [6.34, 7.835, 6.999], [9.96, 10.667, 18.557], [9.858, 4.768, 10.106], [6.673, 7.258, 10.048], [1.398, 5.7, 12.733], [8.34, 2.939, 5.425], [7.462, 1.465, 7.766], [5.226, 6.609, 10.372], [3.736, 1.15, 10.586], [7.621, 1.564, 13.102], [8.723, 5.427, 11.094], [3.983, 10.765, 14.891], [3.541, 6.37, 7.178], [8.438, 3.956, 7.509], [7.484, 10.437, 12.756], [2.795, 9.296, 5.855], [6.722, 3.305, 10.99], [5.598, 9.187, 6.435], [4.91, 10.918, 19.084], [0.24, 7.899, 5.988], [1.477, 9.155, 11.56], [7.86, 3.79, 22.369], [1.367, 4.393, 16.514], [6.154, 9.785, 17.069], [2.421, 0.512, 15.308], [7.859, 10.791, 22.37], [4.021, 2.036, 22.867], [1.274, 8.271, 19.758], [1.356, 7.285, 23.962], [7.903, 2.038, 24.327], [10.388, 7.287, 22.568], [10.387, 3.787, 22.57], [8.316, 3.869, 19.687], [2.65, 5.536, 24.338], [1.356, 3.785, 23.962], [4.049, 8.62, 20.429], [4.074, 4.336, 15.866], [6.845, 2.552, 20.019], [7.903, 5.537, 24.325], [6.61, 3.784, 23.956], [7.272, 0.94, 17.496], [9.273, 5.536, 22.854], [2.902, 5.15, 14.336], [3.064, 4.478, 17.603], [3.222, 1.764, 19.172], [0.21, 2.035, 24.382], [0.267, 8.805, 12.493], [10.215, 2.346, 15.646], [5.463, 2.034, 24.388], [7.428, 9.207, 15.787], [9.535, 5.286, 15.164], [1.356, 10.784, 23.962], [0.209, 5.537, 24.384], [2.609, 7.289, 22.38], [1.465, 1.626, 20.257], [10.122, 7.06, 19.949], [6.727, 5.107, 19.742], [5.287, 3.822, 20.252], [10.386, 10.785, 22.571], [8.104, 3.92, 17.598], [0.179, 8.998, 15.822], [5.134, 10.785, 22.575], [6.61, 7.284, 23.956], [2.65, 2.039, 24.339], [5.463, 9.034, 24.387], [0.626, 10.267, 19.991], [9.273, 2.036, 22.855], [2.566, 3.806, 19.497], [2.608, 3.79, 22.379], [7.86, 7.289, 22.369], [2.744, 6.846, 20.128], [4.208, 2.193, 20.852], [2.651, 9.038, 24.336], [4.022, 9.035, 22.865], [9.47, 9.013, 20.685], [9.878, 4.763, 17.041], [5.463, 5.535, 24.387], [7.902, 9.037, 24.324], [9.13, 5.5, 20.758], [0.853, 3.568, 20.528], [1.633, 2.359, 15.657], [0.209, 9.034, 24.384], [5.134, 3.785, 22.575], [4.373, 8.758, 17.758], [6.61, 10.784, 23.957], [9.274, 9.035, 22.854], [4.755, 3.39, 18.369], [1.132, 5.763, 20.533], [4.256, 5.638, 20.764], [5.134, 7.284, 22.573], [4.021, 5.535, 22.866], [2.608, 10.791, 22.38], [6.926, 9.023, 18.781], [7.738, 10.902, 19.807], [6.238, 2.848, 16.462], [4.374, 5.673, 13.332], [10.328, 3.85, 18.888], [6.361, 7.303, 20.319], [9.44, 2.309, 20.748], [2.321, 8.55, 16.45], [2.926, 6.411, 18.2], [7.405, 1.882, 14.655], [2.064, 6.827, 15.052], [5.22, 9.946, 11.562], [1.889, 3.357, 13.978], [4.974, 0.837, 16.042], [10.34, 7.371, 14.185], [4.872, 7.826, 12.999], [10.093, 3.865, 13.418], [2.623, 2.321, 17.368], [9.847, 6.477, 18.104], [9.18, 10.704, 16.19]]}, "notes_on_the_results": {"known_limit": "Where our DFT code holds a lanthanide's 4f shell in the core, it uses pslibrary's PAW files with an added f projector. That projector was set by agreement with VASP, so a repeat in VASP isn't wholly independent. "}, "run_times": ["melt and quench of 2 cells with the learned potential PET-MAD, 64 runs (163 atoms): 2,326 to 5,967 s each on 4 vCPUs (AMD EPYC, Intel Xeon).", "r²SCAN relaxation in our DFT code, 128 runs (163 atoms): 181 to 1,067 s each on 16 vCPUs (AMD EPYC, Intel Xeon).", "HSE06 single point in our DFT code, 4 runs (163 atoms): 485 to 1,467 s each on 16 vCPUs (AMD EPYC, Intel Xeon)."]}